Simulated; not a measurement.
{"formula": "KCu2AsBr6", "space_group": "R-3", "property": "Bader charges", "method": {"name": "r²SCAN+rVV10, with Bader's analysis of the density", "program": "our DFT code", "known_error": "In our tests on over 100 crystals, our DFT code's and VASP's mean charges of an element differed by 0.01 e in the median, and by about 0.3 e at most, in perchlorates, where our DFT code's match a calculation with all the electrons."}, "notes": ["A Bader charge is not an oxidation state: in a salt it's usually smaller, and in an alloy it also counts how the atoms share the space.", "Our own script averages the atoms' charges, and gives any maximum of the density on a bond between two like atoms of a non-metal or metalloid to those atoms.", "The remaining notes are on the crystal's structure and ground state.", "r²SCAN binds monovalent Cu in halides too weakly against divalent Cu and the metal, by 0.3 to 0.5 eV for each Cu atom in our tests against measurement. So it makes the real CuCl, CuBr and CuI unstable, and halides with less Cu too stable.", "r²SCAN+rVV10 puts Cu's and Ag's filled d levels too high, so such a compound's gap is typically 1 to 2 eV too narrow, and can close."], "structure": {"cell": {"a": 7.077, "c": 20.451}, "sites": [["K", "3a", 0, 0, 0], ["Cu", "6c", 0, 0, 0.2313], ["As", "3b", 0, 0, 0.5], ["Br", "18f", 0.0132, 0.3717, 0.0914]], "relaxed_in": "r²SCAN+rVV10", "starting_structure": "a calculated one from the Alexandria database"}, "values": {"mean_charges_e": {"K": 0.85, "Cu": 0.56, "As": 1.02, "Br": -0.5}, "mean_basin_volumes_Å3": {"K": 21.4, "Cu": 18.3, "As": 16.4, "Br": 36.9}}, "ground_state": {"method": "r²SCAN+rVV10", "program": "our DFT code", "energy_above_hull_meV_per_atom": 86, "magnetic_order": "none"}, "repeats": [{"of": "Bader's analysis", "report": ["The program critic2 divided VASP's r²SCAN+rVV10 density of our DFT code's structure among the atoms by Bader's method.", "Bader charges, in e, as each element's mean: K +0.84, Cu +0.55, As +1.03 and Br −0.50."]}], "run_times": {"this_property": ["Our DFT code, r²SCAN+rVV10 single point with Bader charges (10 atoms, 162 k-points): 56 s on 4 vCPUs (Intel Xeon)."]}}